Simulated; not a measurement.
{"formula": "SrRuO3", "space_group": "I4/mcm", "property": "core-level shift in X-ray photoemission", "of": {"line": "Sr 3d", "reference": "strontium, in space group 225"}, "method": {"name": "r²SCAN without spin–orbit coupling, with a core electron lifted to the Fermi level on one atom in a supercell of 40 atoms, and the valence electrons relaxed (ΔSCF). Our own script subtracts the reference crystal's result", "program": "VASP 6.6.1", "known_error": "Our only tests on magnets were ten lines of Fe, Co, Ni, NiO, Co₃Sn₂S₂, CuBi₂O₄ and VN (to which r²SCAN gives moments), of which divalent Cu's lay 1.5 eV below the measured one, and the others from 0.7 below to 0.4 above, while in ionic oxides without moments most lines were about 1 eV too high."}, "notes": ["A positive shift is a higher binding energy than the reference's. The initial-state part is from the level's depth in the ground state, and the screening part is positive where the hole is screened less well than in the reference. Satellites, vibrations and surfaces are left out.", "The level's depth is from the crystal's own cell, and the screening part from two runs of the supercell with the same settings, with the hole and without. There the hole's atom is a species of its own, and the others may have softer PAW files.", "The reference was calculated at its measured structure.", "The remaining notes are on the crystal's structure and ground state.", "A real form can lie above another if it is made at high pressure or temperature. DFT can also misrank two forms, as r²SCAN puts rutile above anatase, and hcp Co above bcc.", "Without a U, r²SCAN can turn an insulating oxide or halide with moments into a metal.", "r²SCAN can give a metal moments that are too large, or that the real one lacks, and can choose the wrong order."], "caution": "Some of these results are doubtful; see the notes after them.", "structure": {"cell": {"a": 5.519, "c": 7.965}, "sites": [["Sr", "4b", 0, 0.5, 0.25], ["Ru", "4c", 0, 0, 0], ["O", "4a", 0, 0, 0.25], ["O", "8h", 0.2059, 0.7059, 0]], "relaxed_in": "r²SCAN", "starting_structure": "a calculated one from the Materials Project"}, "values": {"binding_energy_from_the_fermi_level_eV": 132.66, "binding_energy_shift_eV": -1.54, "initial_state_part_eV": -2.7, "screening_part_eV": 1.16, "counted_from": "the Fermi level", "reference_counted_from": "the Fermi level"}, "ground_state": {"method": "r²SCAN", "program": "our DFT code", "energy_above_hull_meV_per_atom": 6, "magnetic_order": "ferromagnetic"}, "notes_on_the_results": {"notes": ["The spins were started in the crystal's ferromagnetic order. The reference, strontium, is calculated with no moments allowed, so any shift includes what the moments themselves do.", "A magnetic oxide or halide that has no gap here may be a false metal, whose orbitals can rearrange throughout the supercell once the hole lowers the symmetry, and so make the hole too cheap. A cell of 10 atoms gives the same cost within 0.2 eV, which shows no sign of such a rearrangement. It doesn't tell whether the real crystal has a gap.", "The remaining notes are on the crystal's structure and ground state.", "The crystal lies 6 meV per atom above another structure of this formula, one from the Materials Project in space group Pnma.", "The Ru ions lie on a symmetry axis and, by a rough count from the net moment, may have their d level partly filled, and no run started from a Jahn–Teller distortion that alternates from ion to ion. So r²SCAN could have missed a gap that needs such a distortion, or an order of the orbitals or charges.", "The ground state leaves out spin–orbit coupling, which is strong on Ru, and can change or remove the moments, and with them the order and any gap."]}, "run_times": {"this_property": ["VASP, r²SCAN ground state with its core levels, 2 runs: 19 s (1 atom, 16×16×16 k-mesh) and 2.5 min (10 atoms, 9×9×9 k-mesh, spin-polarised) on 16 vCPUs.", "VASP, r²SCAN ΔSCF core-level binding energy from a ground state and a core-hole run, 3 runs: from 1.8 min (10 atoms, 200 k-points, spin-polarised) to 13 min (27 atoms, 16 k-points) on 16 vCPUs, summing to 21 min.", "Together these used 6.4 vCPU-hours.", "Its runs, timed or not, include those on its reference."]}}